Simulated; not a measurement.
{"material": "amorphous Hf₅₉Zr₃₅Ba₆ oxide", "family": "amorphous high-κ oxides", "design": {"base": "Hf", "second": "Zr", "second_percent": 35, "third": "Ba", "third_percent": 6, "fourth": null, "fourth_percent": 0, "nitrogen": 0}, "nominal_atomic_percent": {"Ba": 2.04, "Hf": 20.07, "O": 65.99, "Zr": 11.9}, "method": "One cell of this glass, which learned potentials quenched from the melt and DFT then relaxed. One cell's values scatter about the glass's. Springs kept the hot anions from pairing. So fast a quench leaves more disorder than a real glass has, and the composition may really crystallise or unmix. VASP then calculated the cells in r²SCAN+rVV10 at one k-point, without spin. A cell counts as relaxed if no force is over 0.15 eV/Å. A learned potential proposes how the ions follow a strain or a field, and directions in which it slides are pinned. That can leave one cell's modulus a fifth too high. The moduli are Voigt's averages, an upper bound. Neighbours are counted within 1.32 times the cation's usual distance to its three nearest anions, and their means are over the cations. The mean bond length averages each kind of bond's median. The formation energy is from the elements' crystals and molecules, whose runs had their own cutoff and k-meshes, with no correction. The electrons' responses are plain r²SCAN's. The spectrum is of independent electrons on a finer mesh, with the empty bands raised by HSE06's shift. Tauc's line is fitted where α is 30,000 to 200,000 per cm, and no gap is given where it ends well below the cells' lowest transitions. The index is at 633 nm, from ε∞ in a finite field, with that spectrum's dispersion.", "check_against_measurements": {"summary": "Against measurements on dense films and bulk glasses of oxides and oxynitrides, this method's mean error, and its root-mean-square error in a change, were: density 1% low and 5% (45 cases); Young's modulus 18% low and 21% (29 cases); index 1% high and 3% (34 cases); dielectric constant κ 3% low and 37% (76 cases); Tauc gap 13% low and 23% (31 cases, and 1 with no value). Over amorphous materials of all sorts, they were 1% high and 2% for 50 bond lengths, and 1% high and 13% for 53 coordination numbers. No formation energy or thermal conductivity was compared.", "properties": {"density": {"bar": "met", "least_change_taken_as_resolved": "12%"}, "Young's modulus": {"bar": "missed, with an error in a change of 21% (23% among films), against a bar of 11% and 64% for predicting no change", "least_change_taken_as_resolved": "26%"}, "refractive index": {"bar": "missed, with an error in a change of 4.1% among films, against a bar of 3.5% and 19% for predicting no change", "least_change_taken_as_resolved": "7%"}, "dielectric constant κ": {"bar": "missed, with an error in a change of 37% (45% among films), against a bar of 15% and 90% for predicting no change", "least_change_taken_as_resolved": "57%"}, "Tauc gap": {"bar": "missed, with an error in a change of 23%, against a bar of 9% and 39% for predicting no change", "least_change_taken_as_resolved": "26%"}, "mean bond length": {"bar": "missed, with an error in a change of 2.7% among films, against a bar of 2% and 22% for predicting no change", "least_change_taken_as_resolved": "4%"}, "mean coordination number": {"bar": "missed, with an error in a change of 13% (15% among films), against a bar of 10% and 69% for predicting no change", "least_change_taken_as_resolved": "17%"}}}, "known_limit": "In the comparison with measurements, five of nine films with much La or Zr had a calculated κ of 1.6 to 1.8 times the measured one, though two of LaLuO₃ had a third too little. So a rise in κ that comes from adding either may not be real.", "atoms_in_the_cell": {"Ba": 2, "Hf": 20, "O": 66, "Zr": 12}, "density_g_per_cm3": 7.972, "youngs_modulus_gpa": 141.841, "mean_coordination": 6.706, "mean_bond_length_angstrom": 2.179, "formation_energy_ev_per_atom": -3.696, "static_dielectric_constant": 19.605, "refractive_index": 2.13, "tauc_gap_ev": 5.046, "bulk_modulus_gpa": 127.144, "shear_modulus_gpa": 53.97, "electronic_dielectric_constant": 4.395, "hse06_gap_between_levels_at_gamma_ev": 4.888, "failures": [], "structure_from_the_learned_potential": {"cubic_cell_side_angstrom": 10.833, "positions_angstrom": {"Ba": [[6.021, 2.051, 6.768], [1.399, 10.003, 7.15]], "Hf": [[9.524, 2.082, 8.175], [2.803, 9.128, 0.328], [6.573, 6.141, 7.67], [10.611, 10.67, 0.359], [0.19, 3.898, 10.628], [5.161, 9.504, 8.826], [8.258, 4.499, 5.216], [8.033, 5.001, 10.445], [9.443, 7.73, 6.143], [2.933, 3.437, 4.143], [8.454, 10.754, 3.756], [2.3, 6.514, 5.551], [6.208, 7.402, 0.199], [0.252, 9.132, 3.495], [8.784, 9.755, 8.667], [2.798, 5.54, 1.556], [4.508, 8.513, 2.869], [3.312, 0.314, 4.022], [4.858, 4.294, 9.712], [10.641, 5.374, 2.964]], "O": [[8.907, 6.072, 4.012], [5.099, 10.46, 7.103], [10.346, 0.315, 9.129], [0.342, 3.507, 8.623], [8.112, 6.784, 0.977], [8.634, 2.991, 6.484], [9.963, 5.683, 10.03], [5.786, 5.468, 0.288], [10.274, 10.801, 4.81], [4.659, 5.692, 8.224], [8.008, 9.014, 6.863], [1.908, 0.306, 0.183], [6.621, 7.493, 4.719], [7.376, 6.72, 9.417], [8.555, 6.009, 6.691], [4.576, 2.809, 0.296], [4.851, 9.881, 4.309], [3.177, 7.498, 1.654], [6.338, 4.952, 5.999], [3.919, 3.023, 8.419], [5.229, 9.154, 0.945], [0.953, 9.05, 1.264], [9.077, 8.743, 4.288], [3.894, 7.24, 4.355], [1.477, 1.506, 3.581], [5.929, 7.09, 2.373], [3.274, 10.031, 9.334], [3.154, 5.319, 10.412], [9.001, 1.863, 3.445], [9.641, 8.998, 10.453], [10.218, 8.533, 7.771], [2.842, 7.811, 7.024], [7.433, 9.516, 2.362], [3.746, 4.884, 5.303], [3.331, 10.188, 2.156], [8.045, 0.732, 8.107], [0.867, 5.652, 1.006], [2.02, 2.856, 10.606], [0.473, 7.589, 5.241], [7.003, 9.287, 9.857], [9.145, 3.137, 10.019], [6.787, 4.284, 8.886], [6.725, 4.15, 3.666], [1.69, 5.803, 3.633], [8.526, 0.565, 0.345], [10.047, 10.419, 2.309], [0.151, 1.726, 6.774], [4.269, 4.648, 2.769], [3.863, 1.997, 2.731], [1.428, 3.445, 5.445], [3.657, 1.878, 5.284], [6.696, 1.374, 2.1], [1.943, 9.745, 4.411], [9.693, 4.225, 1.506], [10.785, 1.919, 0.978], [1.808, 3.747, 2.315], [4.413, 7.809, 9.85], [2.003, 5.383, 7.343], [2.259, 1.305, 8.089], [7.258, 3.569, 0.902], [5.751, 7.978, 7.455], [5.358, 0.518, 9.97], [1.602, 7.747, 9.998], [10.077, 3.967, 4.325], [7.135, 0.123, 5.17], [10.251, 7.39, 2.359]], "Zr": [[5.383, 5.725, 4.334], [10.702, 2.025, 4.814], [5.635, 3.156, 2.021], [1.871, 3.166, 7.398], [10.625, 7.361, 0.229], [6.628, 10.709, 0.676], [2.905, 6.697, 8.691], [6.2, 9.273, 5.848], [2.038, 1.88, 1.574], [3.374, 1.364, 9.657], [8.747, 2.317, 1.461], [7.979, 7.543, 2.917]]}}, "structure_relaxed_by_dft": {"cubic_cell_side_angstrom": 10.769, "positions_angstrom": {"Ba": [[6.079, 2.041, 6.78], [1.357, 9.895, 7.028]], "Hf": [[9.592, 2.071, 8.124], [2.833, 9.086, 0.291], [6.53, 6.05, 7.693], [10.579, 10.634, 0.341], [0.416, 3.853, 10.56], [5.165, 9.373, 8.77], [8.235, 4.527, 5.206], [8.178, 4.989, 10.414], [9.329, 7.671, 6.058], [2.79, 3.551, 4.042], [8.38, 10.717, 3.647], [2.239, 6.472, 5.529], [5.974, 7.252, 0.353], [0.243, 9.103, 3.437], [8.749, 9.707, 8.626], [2.963, 5.471, 1.39], [4.298, 8.559, 2.92], [3.29, 0.453, 4.135], [4.8, 4.171, 9.682], [10.577, 5.418, 2.91]], "O": [[8.962, 6.168, 4.162], [5.114, 10.398, 7.078], [10.344, 0.302, 9.046], [0.48, 3.435, 8.554], [7.841, 6.503, 1.12], [8.702, 2.98, 6.399], [10.014, 5.706, 9.924], [5.05, 5.475, 0.537], [10.287, 10.743, 4.68], [4.621, 5.612, 8.249], [7.943, 8.969, 6.851], [1.896, 0.209, 0.085], [6.659, 7.395, 4.791], [7.166, 6.596, 9.541], [8.481, 5.97, 6.761], [4.455, 2.729, 0.429], [4.826, 9.91, 4.312], [3.092, 7.471, 1.67], [6.293, 4.849, 6.03], [3.959, 2.949, 8.34], [5.07, 9.114, 0.964], [0.983, 9.006, 1.299], [8.976, 8.754, 4.258], [3.854, 7.244, 4.416], [1.519, 1.605, 3.518], [5.772, 7.15, 2.497], [3.27, 9.902, 9.197], [2.807, 5.08, 10.149], [8.973, 1.859, 3.345], [9.603, 8.936, 10.388], [10.151, 8.451, 7.694], [2.819, 7.758, 6.972], [7.354, 9.433, 2.301], [3.689, 4.856, 5.352], [3.306, 10.438, 2.111], [8.051, 0.76, 8.054], [0.941, 5.687, 1.055], [2.054, 2.615, 10.438], [0.46, 7.571, 5.136], [6.97, 9.214, 9.817], [9.215, 3.13, 9.958], [6.729, 4.225, 8.946], [6.749, 4.23, 3.651], [1.705, 5.566, 3.641], [8.479, 0.593, 0.269], [9.924, 10.327, 2.231], [0.213, 1.67, 6.679], [4.26, 4.674, 2.858], [3.995, 2.071, 2.969], [1.271, 3.547, 5.356], [3.352, 1.981, 5.473], [6.723, 1.389, 2.074], [2.039, 9.632, 4.237], [9.674, 4.27, 1.407], [0.042, 1.903, 0.984], [2.018, 3.684, 2.035], [4.345, 7.719, 9.826], [1.942, 5.35, 7.256], [2.279, 1.213, 7.929], [7.179, 3.639, 0.854], [5.71, 7.876, 7.412], [5.339, 0.492, 9.891], [1.637, 7.762, 9.908], [9.937, 3.964, 4.148], [7.125, 0.131, 5.135], [10.098, 7.374, 2.295]], "Zr": [[5.309, 5.709, 4.394], [10.603, 2.063, 4.751], [5.635, 3.183, 2.09], [1.973, 3.082, 7.199], [10.692, 7.354, 0.204], [6.588, 10.642, 0.646], [2.848, 6.597, 8.615], [6.174, 9.228, 5.812], [2.279, 1.734, 1.526], [3.343, 1.253, 9.497], [8.736, 2.344, 1.363], [7.87, 7.495, 2.957]]}}, "run_times": ["melt and quench on the learned potential PET-MAD-S 1.6 (with VASP's single points, to correct its pressure), 6 runs (100 atoms): 5,868 to 10,752 s each on 4 vCPUs (AMD EPYC).", "r²SCAN+rVV10 relaxation in VASP, 6 runs (100 atoms): 327 to 1,220 s each on 16 vCPUs (AMD EPYC, Intel Xeon).", "r²SCAN response to a field in VASP, 4 runs (100 atoms): 2,246 to 3,291 s each on 16 vCPUs (AMD EPYC).", "r²SCAN+rVV10 force constants in VASP, 4 runs (100 atoms): 708 to 1,133 s each on 16 vCPUs (AMD EPYC).", "r²SCAN+rVV10 elastic constants in VASP, 6 runs (100 atoms): 1,018 to 1,531 s each on 16 vCPUs (AMD EPYC, Intel Xeon).", "HSE06 levels in VASP, 4 runs (100 atoms): 276 to 477 s each on 16 vCPUs (AMD EPYC).", "r²SCAN optical spectrum in VASP, 4 runs (100 atoms): 718 to 1,549 s each on 16 vCPUs (AMD EPYC, Intel Xeon)."]}